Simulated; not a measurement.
{"formula": "BaCaGaGe", "space_group": "Amm2", "property": "relaxed structure and formation energy", "method": {"name": "r²SCAN", "program": "dft", "known_error": "On alloys and other crystals with few anions or none in our tests, it missed measured formation enthalpies by 0.05 eV per atom and volumes by 1.5% on average. Its competing phases and elements may have used any of our builds. Put on one zero, their energies agreed within 0.13 meV per atom in nine of ten, but about one magnetic run in fifty ended in another state."}, "notes": ["A learned potential took the relaxation's first steps, and DFT finished it. No distortion of lower symmetry was looked for, except any that an order of spins or orbitals brings, so the crystal may be unstable against one.", "The hull is built from a list of measured and predicted phases of these elements, in the same method. Most of those were relaxed by a learned potential and then loosely by DFT, which in a few left the potential's cell as it was.", "The states at the Fermi level are averaged over about 0.1 eV.", "The formation energy is relative to bcc Ba, fcc Ca, α-Ga and diamond Ge.", "Our list of phases has no other structure of this formula, so none was compared."], "values": {"formation_energy_eV_per_atom": -0.621, "energy_above_hull_meV_per_atom": 63, "cohesive_energy_eV_per_atom": 3.33, "band_gap_eV": 0.0, "states_at_fermi_level_per_eV_per_atom": 0.34, "unenhanced_sommerfeld_coefficient_mJ_per_K2_per_mol_of_atoms": 0.8, "density_g_per_cm3": 4.31, "volume_Å3_per_atom": 30.81, "magnetic_order": "none", "dimensions_of_bonding": 3, "is_polar": true, "nearest_neighbours_Å": {"Ga–Ge": 2.61, "Ca–Ge": 3.16, "Ba–Ge": 3.37}, "neighbours": {"Ba": "4 Ge at 3.37 Å, 3 Ga (1 at 3.54 and 2 at 3.59 Å), 6 Ca (2 at 3.97 and 4 at 4.29 Å) and 2 Ba at 4.24 Å", "Ca": "2 Ge at 3.16 Å, 4 Ga at 3.20 Å, 6 Ba (2 at 3.97 and 4 at 4.29 Å) and 2 Ca at 4.24 Å [1 more Ge at 4.14 Å]", "Ga": "2 Ge at 2.61 Å (109° apart), 4 Ca at 3.20 Å and 3 Ba (1 at 3.54 and 2 at 3.59 Å)", "Ge": "2 Ga at 2.61 Å (109° apart), 2 Ca at 3.16 Å and 4 Ba at 3.37 Å"}, "lowest_mixture_of_other_formulas": [{"formula": "BaCaGe", "space_group": "P4/nmm", "share_of_atoms": 0.375, "formation_energy_eV_per_atom": -0.72, "structure_is_by_analogy": true}, {"formula": "Ba2Ga3Ge", "space_group": "Fmmm", "share_of_atoms": 0.375, "formation_energy_eV_per_atom": -0.638, "structure_is_from": "OQMD"}, {"formula": "Ca2GaGe", "space_group": "Amm2", "share_of_atoms": 0.25, "formation_energy_eV_per_atom": -0.7, "structure_is_by_analogy": true}], "energy_above_that_mixture_meV_per_atom": 63}, "structure": {"cell": {"a": 4.237, "b": 4.63, "c": 12.565}, "sites": [["Ba", "2a", 0, 0, 0], ["Ca", "2b", 0.5, 0, 0.2677], ["Ga", "2a", 0, 0, 0.7182], ["Ge", "2b", 0.5, 0, 0.5971]], "relaxed_in": "r²SCAN", "before_relaxation": {"source": "a calculated one from the Alexandria database", "space_group": "Amm2", "cell": {"a": 4.279, "b": 4.652, "c": 12.546}, "sites": [["Ba", "2a", 0, 0, 0], ["Ca", "2b", 0.5, 0, 0.2697], ["Ga", "2a", 0, 0, 0.7194], ["Ge", "2b", 0.5, 0, 0.5956]]}}, "notes_on_the_results": {"notes": ["No moments survive from a start with parallel spins."]}, "run_times": {"relaxation_and_ground_state": ["The learned potential PET-MAD, first guess at the structure, which DFT may not use (4 atoms): 17 s on 4 vCPUs (AMD EPYC).", "r²SCAN single point, 3 runs (4 atoms): from 9 s (240 k-points, light settings) to 13 s (80 k-points, spin-polarised) on 4 vCPUs (AMD EPYC), summing to 34 s.", "r²SCAN relaxation (4 atoms, 336 k-points, 5 steps): 22 s on 4 vCPUs (AMD EPYC).", "r²SCAN relaxation (4 atoms, 1,760 k-points, 4 steps): 23 s on 16 vCPUs (AMD EPYC).", "r²SCAN single point with band energies (4 atoms, 400 k-points, bands at 304 k-points): 24 s on 4 vCPUs (AMD EPYC).", "Together these used 13 vCPU-minutes."]}}